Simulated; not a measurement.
{"formula": "Zr5Te4", "space_group": "I4/m", "property": "dilute substitutional solute", "of": {"solute": "Cu"}, "method": {"name": "r²SCAN supercell, relaxed in a fixed cell and corrected for its strain", "program": "dft", "known_error": "In pure non-magnetic metals, plain r²SCAN missed 22 measured heats of solution by 0.13 eV on average and up to 0.5, 32 changes of volume by 0.6 Å³ and up to 3.8, with transition metals' the worst, and 18 bindings with a vacancy by 0.07 eV and up to 0.2, and all three heats at saturation were 0.3 to 0.7 eV too high; no compound was checked."}, "notes": ["One atom of Cu took the place of one of Zr or Te in a supercell of 54 atoms that repeats every 10.9 Å, and the atoms were relaxed in the fixed cell. Each of three unlike sites was calculated.", "An element's sites are numbered in the order in which the structure lists them.", "The values leave out spin–orbit coupling."], "values": {"replaces": "Zr", "site": ["Zr", "2a", 0, 0, 0], "heat_of_solution_from_its_element_eV": 0.98, "chemical_potential_of_the_replaced_atom_for_that_heat_from_its_element_eV": -0.33, "heat_of_solution_at_saturation_eV": 1.11, "change_of_volume_Å3_per_solute_atom": -8.4}, "structure": {"cell": {"a": 10.862, "c": 3.882}, "sites": [["Zr", "2a", 0, 0, 0], ["Zr", "8h", 0.3091, 0.3691, 0], ["Te", "8h", 0.0529, 0.2794, 0]], "relaxed_in": "r²SCAN", "starting_structure": "a measured one from the Crystallography Open Database"}, "ground_state": {"method": "r²SCAN", "program": "dft", "energy_above_hull_meV_per_atom": 0, "magnetic_order": "none"}, "notes_on_the_results": {"notes": ["Its heat of solution on Zr1 is 0.98 eV, counted from fcc Cu (space group Fm-3m). That is for the growth of the host that favours the solute most, with a chemical potential, counted from the element at 0 K, of −0.33 eV for Zr, in equilibrium with solid ZrTe from the Materials Project. The heat would be 1.54 eV on Te and 1.57 eV on Zr2, in the growth that favours each. So those differences needn't be site preferences. The Cu prefers the site of Zr1 to that of Te by 0.88 eV where the host is grown poorest in Zr, and the site of Zr1 to that of Te by 0.31 eV where it is poorest in Te. At saturation the heat on Zr1 is 1.11 eV, with chemical potentials, counted from the elements at 0 K, of −0.13 eV for Cu and −0.33 eV for Zr, in equilibrium with solid ZrTe from the Materials Project and solid Zr₁₄Cu₅₁ from the Materials Project. The higher the heat at saturation, the less dissolves.", "With the Cu on Zr1, relaxing moves the nearest atoms: 4 Te by 0.13 Å outwards; 8 Zr by 0.12 Å inwards. The Cu stays on the site, and as nearest neighbours has 8 Zr at 3.05 Å and 4 Te at 3.22 Å. By the cell's stress and the host's bulk modulus, each atom of Cu would shrink the crystal by 8.4 Å³, or 33% of a mean atom's volume. For the fixed cell's strain, 0.01 eV has been taken off its energy there. The Cu has next to no moment.", "On Te the Cu would change the volume by −3.7 Å³, and has 6 Zr at 2.65 to 2.98 Å. On Zr2 it would change the volume by +2.7 Å³, ends 0.77 Å off the site, and has 4 Zr at 2.69 to 3.01 Å and 4 Te at 2.87 to 2.94 Å.", "No site between the atoms was calculated. Each cell was relaxed again after the Cu had been pushed 0.3 Å off its place, so that no symmetry could hold it. That gained no more than 0.02 eV. A lower form may still have been missed. Zero-point motion and the entropy of vibrations are left out."]}, "run_times": {"this_property": ["Choice of a supercell: 2 s on 16 vCPUs (AMD EPYC).", "r²SCAN single point (9 atoms, 648 k-points): 60 s on 4 vCPUs (AMD EPYC 7R43).", "r²SCAN single point, 8 runs: from 9 s (9 atoms, 648 k-points) to 3.6 min (54 atoms, 3×3×3 k-mesh, spin-polarised) on 16 vCPUs (AMD EPYC), summing to 13 min.", "r²SCAN relaxation in a fixed cell, 9 runs (54 atoms, 3×3×3 k-mesh): from 28 s (4 steps) to 2.9 min (6 steps) on 16 vCPUs (AMD EPYC), summing to 17 min.", "Together these used 8.0 vCPU-hours.", "Its runs, timed or not, include those on the perfect crystal, but not any shared ones behind its elements' energies and its competing phases."]}}